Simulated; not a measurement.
{"formula": "Cs3InCl4", "space_group": "Cmcm", "property": "effective masses", "method": {"name": "r²SCAN+rVV10 without spin–orbit coupling or phonons, as the bare bands' conductivity masses, averaged over each edge's carriers at 300 K", "program": "The DFT code and BoltzTraP2 26.3.1", "known_error": "In our tests against HSE06 with spin–orbit coupling, r²SCAN's mean masses were 8% off for the electrons of 12 semiconductors and 13% off for the holes of nine, which were mostly too light."}, "notes": ["A carrier's mass is the harmonic mean over directions.", "The distance to the next band is the least at one k-point, among the states within 0.1 eV of the edge.", "Spin–orbit coupling on its heavy atoms can change the masses markedly.", "Coordinates of k are in the reciprocal axes of the conventional cell.", "The remaining notes are on the crystal's structure and ground state.", "The gap of a halide in r²SCAN+rVV10 is typically 25 to 35% too narrow, by our tests."], "caution": "The crystal's structure or ground state is in some doubt; see the notes after the results.", "values": {"electron_mass_mₑ": 0.82, "electron_masses_by_direction_mₑ": {"along b": 0.55, "along c": 1.1, "along a": 1.1}, "electron_density_of_states_mass_mₑ": 1.9, "effective_density_of_conduction_states_at_300_K_per_cm3": 6.5e+19, "conduction_bottom_at": "zone-boundary point k = (0.5, 0.5, 0)", "distance_to_the_next_conduction_band_eV": 0.13, "hole_mass_mₑ": 1.4, "hole_masses_by_direction_mₑ": {"along a": 0.69, "along b": 1.7, "along c": 7.0}, "hole_density_of_states_mass_mₑ": 2.4, "effective_density_of_valence_states_at_300_K_per_cm3": 9.5e+19, "valence_top_at": "near k = (1, 0, 0.44)", "distance_to_the_next_valence_band_eV": 0.0}, "structure": {"cell": {"a": 11.36, "b": 8.285, "c": 11.431}, "sites": [["Cs", "4c", 0, 0.0752, 0.25], ["Cs", "8e", 0.2635, 0, 0], ["In", "4c", 0, 0.5941, 0.25], ["Cl", "8f", 0, 0.2346, 0.527], ["Cl", "8g", 0.2276, 0.7592, 0.25]], "relaxed_in": "r²SCAN+rVV10", "starting_structure": "a calculated one from the Alexandria database"}, "ground_state": {"method": "r²SCAN+rVV10", "program": "dft", "energy_above_hull_meV_per_atom": 34, "magnetic_order": "none"}, "notes_on_the_results": {"notes": ["The remaining notes are on the crystal's structure and ground state.", "The crystal's relaxation moved far from the starting structure."]}, "run_times": {"this_property": ["r²SCAN+rVV10 single point with band energies, 6 runs (16 atoms, 18 k-points): from 14 s (bands at 24 k-points) to 58 s (bands at 320 k-points) on 16 vCPUs (Intel Xeon), summing to 3.6 min.", "r²SCAN+rVV10 single point with band energies (16 atoms, 18 k-points, bands at 1 k-point): 14 s on 4 vCPUs (Intel Xeon).", "BoltzTraP2, band interpolation and Boltzmann transport (16 atoms, 6 bands, 419 irreducible k-points): 7 s on 4 vCPUs (Intel Xeon).", "Together these used 60 vCPU-minutes."]}}